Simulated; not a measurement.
{"formula": "Zr2NiAs", "space_group": "P2_1/m", "property": "Bader charges", "method": {"name": "r²SCAN, with Bader's analysis of the density", "program": "our DFT code", "known_error": "In our tests on over 100 crystals, our DFT code's and VASP's mean charges of an element differed by 0.01 e in the median, and by about 0.3 e at most, in perchlorates, where our DFT code's match a calculation with all the electrons."}, "notes": ["Sites are numbered by element in the order of the structure's list, and are given only where an element's atoms differ by 0.05 e or more.", "A Bader charge is not an oxidation state: in a salt it's usually smaller, and in an alloy it also counts how the atoms share the space.", "Our own script averages the atoms' charges, and gives any maximum of the density on a bond between two like atoms of a non-metal or metalloid to those atoms.", "Electrons between the atoms, as in an electride, count as an atom's unless the density has a maximum there."], "values": {"mean_charges_e": {"Zr": 1.47, "Ni": -1.39, "As": -1.55}, "charges_of_unlike_sites_e": {"Zr1": 1.44, "Zr2": 1.51}, "mean_basin_volumes_Å3": {"Zr": 15.0, "Ni": 18.4, "As": 22.1}}, "structure": {"cell": {"a": 5.331, "b": 3.71, "c": 7.593, "beta": 110.01}, "sites": [["Zr", "2e", 0.2073, 0.25, 0.4206], ["Zr", "2e", 0.7274, 0.25, 0.9343], ["Ni", "2e", 0.1394, 0.25, 0.7968], ["As", "2e", 0.638, 0.25, 0.2904]], "relaxed_in": "r²SCAN", "starting_structure": "a calculated one, made by putting other elements into a structure from the Materials Project or the Crystallography Open Database and relaxing it with the learned potential PET-OMat"}, "ground_state": {"method": "r²SCAN", "program": "our DFT code", "energy_above_hull_meV_per_atom": 0, "magnetic_order": "none"}, "run_times": {"this_property": ["Our DFT code, r²SCAN single point with Bader charges (8 atoms, 630 k-points): 17 s on 16 vCPUs (AMD EPYC)."]}}